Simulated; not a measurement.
{"formula": "Sr4Ca5Mg2", "space_group": "P2/m", "property": "plasma frequency and Fermi velocity", "method": {"name": "r²SCAN", "program": "The DFT code and BoltzTraP2 26.3.1", "known_error": "In our tests on 28 metals, its plasma frequencies missed the measured ones by 13% in the median and were mostly too high, most of all in the magnets Fe and FeSn, at 1.7 and 2.6 times the measured."}, "notes": ["BoltzTraP2 interpolated the bands from 2328 irreducible k-points. The sums over the Fermi surface are at 300 K, without spin–orbit coupling. The plasma frequency is Drude's, unscreened. All electrons are taken to have one mean free path λ, which isn't calculated. Correlations that make electrons heavier are left out.", "These are the figures of the magnetic order that is given, and can change much with that order."], "values": {"plasma_frequency_eV": 1.58, "rms_fermi_velocity_1e5_m_per_s": 2.49, "resistivity_times_mean_free_path_1e-16_ohm_m2": 54.4, "lowest_plasma_frequency_eV": 1.18, "highest_plasma_frequency_eV": 1.89, "resistivity_times_mean_free_path_along_best_axis_1e-16_ohm_m2": 38.9, "resistivity_times_mean_free_path_along_worst_axis_1e-16_ohm_m2": 83.8}, "structure": {"cell": {"a": 9.777, "b": 4.049, "c": 12.399, "beta": 93.15}, "sites": [["Sr", "2m", 0.2597, 0, 0.5522], ["Sr", "2m", 0.3373, 0, 0.1292], ["Ca", "1b", 0, 0.5, 0], ["Ca", "2n", 0.0605, 0.5, 0.3103], ["Ca", "2n", 0.3089, 0.5, 0.8349], ["Mg", "2n", 0.4411, 0.5, 0.3657]], "relaxed_in": "r²SCAN", "starting_structure": "a calculated one from the Alexandria database"}, "ground_state": {"method": "r²SCAN", "program": "dft", "energy_above_hull_meV_per_atom": null, "magnetic_order": "antiferromagnetic"}, "notes_on_the_results": {"notes": ["The plasma frequency is 1.89 eV along b, 1.59 along [101] and 1.18 at 15° from [10−1], with a root mean square of 1.58. On their own k-mesh, these sums have 0.68 states per eV and atom at the Fermi level.", "The resistivity times λ is 38.9 × 10⁻¹⁶ Ω m² along b, 57.2 along [101] and 83.8 at 14° from [10−1], with a harmonic mean of 54.4.", "The remaining notes are on the crystal's structure and ground state.", "The spin density's absolute value adds up to 3.83 μB per formula unit, and the moments within atomic spheres, without their signs, to 0.15. Before it's relaxed, this state lies 8.2 meV per atom below the one without spin. Another pattern of the spins is too close in energy to rank, so the pattern is in doubt, and with it the bands near the Fermi level. DFT often gives a metal weak moments that the real one lacks, so this one's may not be real.", "The energy above the hull has no value, since the competing phases weren't searched for spins that no one atom holds, which could lower them too. The crystal's state without spin lies at least 95 meV per atom above the hull, by our list of measured and predicted phases in the same method, and perhaps much more."]}, "run_times": {"this_property": ["r²SCAN single point with band energies, 2 runs (11 atoms, 192 k-points, spin-polarised): 18 min (bands at 46 k-points) and 22 min (bands at 126 k-points) on 4 vCPUs (Intel Xeon).", "r²SCAN single point with band energies, 9 runs (11 atoms, 192 k-points, spin-polarised): from 6.6 min (bands at 776 k-points) to 31 min (bands at 320 k-points) on 16 vCPUs (Intel Xeon), summing to 1.9 h.", "BoltzTraP2, band interpolation and Boltzmann transport, 4 runs (11 atoms): from 5 s (22 bands, 126 irreducible k-points) to 16 s (22 bands, 850 irreducible k-points) on 4 vCPUs (AMD EPYC), summing to 33 s.", "BoltzTraP2, band interpolation and Boltzmann transport (11 atoms, 22 bands, 2,328 irreducible k-points): 48 s on 16 vCPUs (AMD EPYC).", "Together these used 34 vCPU-hours."]}}